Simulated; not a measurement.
{"formula": "Ti5TaFe4", "space_group": "P4/mmm", "property": "relaxed structure and formation energy", "method": {"name": "r²SCAN", "program": "dft", "known_error": "On alloys and other crystals with few anions or none in our tests, it missed measured formation enthalpies by 0.05 eV per atom and volumes by 1.5% on average. Its competing phases and elements may have used one too. Put on one zero, their energies agreed within 0.13 meV per atom in nine of ten, but about one magnetic run in fifty ended in another state."}, "notes": ["A learned potential took the relaxation's first steps, and DFT finished it. No distortion of lower symmetry was looked for, except any that an order of spins or orbitals brings, so the crystal may be unstable against one.", "The values with spin–orbit coupling rest on a further run, with no atom moved. All the others leave it out.", "The hull is built from a list of measured and predicted phases of these elements, in the same method. Most of those were relaxed by a learned potential and then loosely by DFT, which in a few left the potential's cell as it was.", "In our tests the cohesive energies of 22 transition metals missed by 0.4 eV per atom on average, and a compound carries its elements' errors in proportion.", "The states at the Fermi level are averaged over about 0.1 eV.", "A label such as Ti1 counts that element's sites, in the structure's order.", "The formation energy is relative to ω-Ti (lower in r²SCAN than its usual form), bcc Ta and ferromagnetic bcc Fe.", "Our list of phases has no other structure of this formula, so none was compared.", "r²SCAN puts the magnetic metals Cr, Fe and Co too low in energy beside many of their compounds, so one that has been made can seem unstable, most of all where that element is among its competing phases. In our tests, the formation energies of CoSb, Co₂P, Zr₂Co, HfCo₂, FeGe, FeSi and Cr₃Si lay about 0.1 to 0.2 eV per atom above measured ones, but those of Pt's alloys with Cr or Fe (CrPt₃, FePt, FePt₃ and Fe₃Pt) lay about as far below."], "structure": {"cell": {"a": 2.949, "c": 15.705}, "sites": [["Ti", "1a", 0, 0, 0], ["Ti", "2g", 0, 0, 0.1868], ["Ti", "2g", 0, 0, 0.3733], ["Ta", "1d", 0.5, 0.5, 0.5], ["Fe", "2h", 0.5, 0.5, 0.0935], ["Fe", "2h", 0.5, 0.5, 0.2806]], "relaxed_in": "r²SCAN", "before_relaxation": {"source": "a calculated one from the Alexandria database", "space_group": "P4/mmm", "cell": {"a": 2.962, "c": 15.769}, "sites": [["Ti", "1a", 0, 0, 0], ["Ti", "2g", 0, 0, 0.1873], ["Ti", "2g", 0, 0, 0.3742], ["Ta", "1d", 0.5, 0.5, 0.5], ["Fe", "2h", 0.5, 0.5, 0.0936], ["Fe", "2h", 0.5, 0.5, 0.281]]}}, "values": {"formation_energy_eV_per_atom": -0.159, "energy_above_hull_meV_per_atom": 25, "cohesive_energy_eV_per_atom": 5.16, "band_gap_eV": 0.0, "states_at_fermi_level_per_eV_per_atom": 0.38, "unenhanced_sommerfeld_coefficient_mJ_per_K2_per_mol_of_atoms": 0.89, "density_g_per_cm3": 7.83, "volume_Å3_per_atom": 13.66, "magnetic_order": "none", "formation_energy_with_spin_orbit_eV_per_atom": -0.162, "band_gap_with_spin_orbit_eV": 0.0, "states_at_fermi_level_with_spin_orbit_per_eV_per_atom": 0.37, "dimensions_of_bonding": 3, "is_polar": false, "nearest_neighbours_Å": {"Ti–Fe": 2.54, "Ti–Ta": 2.88}, "neighbours": {"Ti1": "8 Fe at 2.55 Å and 6 Ti (2 at 2.93 and 4 at 2.95 Å)", "Ti2": "8 Fe at 2.55 Å and 6 Ti (2 at 2.93 and 4 at 2.95 Å)", "Ti3": "4 Fe at 2.54 Å, 4 Ta at 2.88 Å and 5 Ti (1 at 2.93 and 4 at 2.95 Å)", "Ta": "8 Ti at 2.88 Å and 4 Ta at 2.95 Å [cuboctahedron]", "Fe1": "8 Ti at 2.55 Å and 6 Fe (2 at 2.94 and 4 at 2.95 Å)", "Fe2": "8 Ti (4 at 2.54 and 4 at 2.55 Å) and 5 Fe (1 at 2.94 and 4 at 2.95 Å)"}, "shortest_distances_of_other_pairs_Å": {"Ta–Fe": 3.45}, "lowest_mixture_of_other_formulas": [{"formula": "TiFe", "space_group": "Pm-3m", "share_of_atoms": 0.8, "formation_energy_eV_per_atom": -0.228, "structure_is_from": "the Materials Project"}, {"formula": "Ta", "space_group": "P-42_1m", "share_of_atoms": 0.1, "formation_energy_eV_per_atom": -0.01, "lies_below_the_elements_reference": true, "structure_is_from": "the Materials Project"}, {"formula": "Ti", "share_of_atoms": 0.1}], "energy_above_that_mixture_meV_per_atom": 25}, "notes_on_the_results": {"notes": ["The relaxed crystal is itself among the listed phases, one from Alexandria.", "No lower state came from starting with parallel or opposed spins. The first, coarse run had moments, which died in the relaxation."]}, "run_times": {"relaxation_and_ground_state": ["The learned potential PET-OMat, first guess at the structure, which DFT may not use (10 atoms): 7 s on 4 vCPUs (Intel Xeon).", "r²SCAN single point, 15 runs (10 atoms): from 12 s (507 k-points, light settings) to 1.7 min (507 k-points, spin-polarised, light settings) on 4 vCPUs, summing to 10 min.", "r²SCAN single point, 10 runs (20 atoms, spin-polarised, light settings): from 19 s to 42 s (both of those: 196 k-points) on 16 vCPUs (AMD EPYC), summing to 4.7 min.", "r²SCAN relaxation (10 atoms, 324 k-points, spin-polarised, 5 steps): 48 s on 4 vCPUs (Intel Xeon Platinum 8488C).", "r²SCAN relaxation, 5 runs (spin-polarised): from 13 s (10 atoms, 324 k-points, 5 steps) to 70 s (20 atoms, 144 k-points, 7 steps) on 16 vCPUs (AMD EPYC), summing to 3.7 min.", "r²SCAN single point, 2 runs (10 atoms, spin-polarised, light settings): 47 s (324 k-points) and 68 s (392 k-points) on 4 vCPUs (AMD EPYC).", "r²SCAN single point, 2 runs (20 atoms, 196 k-points, spin-polarised, light settings): 15 s to 2.9 min each on 16 vCPUs (AMD EPYC).", "r²SCAN single point with band energies (10 atoms, 507 k-points, bands at 169 k-points): 19 s on 4 vCPUs (Intel Xeon 6975P-C).", "r²SCAN single point with density of states (10 atoms, 162 k-points, 1,296-point k-mesh for the density of states): 18 s on 4 vCPUs (Intel Xeon Platinum 8488C).", "r²SCAN+SOC single point with density of states (10 atoms, 162 k-points, 1,296-point k-mesh for the density of states): 77 s on 16 vCPUs (Intel Xeon).", "Together these used 4.3 vCPU-hours."]}}